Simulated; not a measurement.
{"formula": "Ba3MgGa", "space_group": "Cmcm", "property": "optical response and colour of a metal", "method": {"name": "r²SCAN+rVV10", "program": "dft", "known_error": "In our tests on 21 metals, its reflectance near 633 nm missed the measured one by 4 percentage points in the median, but by 19 to 28 in copper, TiN and AuAl₂, and in an earlier test by 38 in VN."}, "notes": ["The spectrum is that of independent particles, without local fields or spin–orbit coupling. The free electrons' damping isn't calculated, but taken as 0.1 eV. The transitions between bands are smeared by 0.1 eV, and their lifetimes, which would smooth peaks and dips, are left out.", "A reflectance is a flat surface's at normal incidence, and the colour is that of its mirror reflection in daylight. They and ε are means over polarisations. The film is free-standing and has that mean ε, and the sunlight is AM1.5G. The sphere is far smaller than the wavelength, and a value for a range is a mean over photon energy. The dip is the lowest clear local minimum from 390 to 750 nm, and its place is only rough.", "Local fields would change ε most for light polarised perpendicular to its layers.", "The lowest plasmon is taken as the first energy at which ε₁ rises through zero with an ε₂ under 2, or under 5 if that zero is sharp. The strongest peak of energy loss can lie far higher."], "values": {"unscreened_plasma_energy_of_free_electrons_eV": 2.5, "least_unscreened_plasma_energy_over_polarisations_eV": 1.19, "polarisation_of_plasmon_and_onset": "along a", "lowest_plasmon_eV": 7.03, "interband_onset_eV": null, "reflectance_percent": {"450 nm": 54, "550 nm": 61, "633 nm": 55, "650 nm": 58}, "permittivity_at_633_nm": {"ε1": -4.7, "ε2": 12}, "dip_in_reflectance": {"wavelength_nm": 610, "reflectance_percent": 52}, "interband_ε2": {"0.5 eV": 48, "0.75 eV": 39, "1 eV": 33, "1.25 eV": 21, "1.5 eV": 17, "2 eV": 12, "3 eV": 5.3, "5 eV": 2.0}, "plasmonic_quality_−ε1/ε2_at_633_nm": 0.38, "colour_CIELAB": {"L*": 81, "a*": -8, "b*": 3, "C*": 9}, "sunlight_absorbed_by_an_opaque_piece_percent": 41, "daylight_through_a_10_nm_film_percent": 33, "width_of_hyperbolic_range_eV": 0.0, "absorption_of_a_small_sphere_in_water_um2_per_um3": {"400 to 700 nm": 33, "700 to 1350 nm": 7.2}, "mean_interband_ε2_from_800_to_2500_nm": 31}, "structure": {"cell": {"a": 5.946, "b": 23.476, "c": 5.95}, "sites": [["Ba", "4c", 0, 0.0773, 0.25], ["Ba", "4c", 0, 0.2495, 0.25], ["Ba", "4c", 0, 0.4213, 0.25], ["Mg", "4c", 0, 0.663, 0.25], ["Ga", "4c", 0, 0.8404, 0.25]], "relaxed_in": "r²SCAN+rVV10", "starting_structure": "a calculated one from the Alexandria database"}, "ground_state": {"method": "r²SCAN+rVV10", "program": "dft", "energy_above_hull_meV_per_atom": 62, "magnetic_order": "none"}, "notes_on_the_results": {"notes": ["The free electrons' plasma energy is 2.50 eV (3.0 along a, 1.2 along b and 2.9 along c). The plasmon is given for light polarised along a, where the crystal conducts best. With the transitions between bands, the lowest plasmon lies at 7.03 eV, where that polarisation's ε₁ rises through zero and ε₂, with the free electrons' part, is 1.1. By axis, the lowest plasmons are: 7.03 eV along a, none under 8 eV along b and 7.03 eV along c.", "Up to 8 eV, the mean ε₂ of the transitions between bands has a local peak of 1.4 at 7.2 eV. For light polarised along a, the ε₂ of the transitions between bands is already over 1 at 0.3 eV, the lowest energy that is looked at, so no onset is given. A clear window, in which it stays under 1 just above the plasmon, is looked for only where the plasmon lies under 5 eV.", "The absorption of a small sphere of it in water has no strong, clear peak between 0.5 and 5 eV, but rises to 197 μm² per μm³ by 5 eV. The sphere's plasmon needs ε₁ near −3.5 and a small ε₂.", "From 0.3 eV, the lowest energy that is looked at, to 0.97 eV, ε₁ is negative for one polarisation and positive for another, and that is the widest of several such stretches. But to count as hyperbolic it has to be larger in size than ε₂ in both, and no such range is 0.05 eV wide. Within that stretch it comes nearest at 0.40 eV, where ε is −38 + 59i along a, 30 + 49i along b and −4.5 + 76i along c."]}, "run_times": {"this_property": ["r²SCAN+rVV10 single point with independent-particle optics (10 atoms, 200 k-points, 100-point k-mesh for the optics, 192 bands, k·p interpolation between the k-points): 43 s on 16 vCPUs (AMD EPYC)."]}}